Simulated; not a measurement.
{"property": "migration barrier of a dopant or an impurity", "host": "AlN", "host_structure": "wurtzite", "guest": "Co", "defect": "interstitial Co", "charge": 1, "unpaired_electrons": 2, "choice_of_charge": "A rough first look in r²SCAN tried the charges +3, +2, +1 and 0. This one was taken as the lowest of those over part of the gap. It needn't be the stable one at a given Fermi level.", "definition": "The highest point of the lowest path that was found on which the guest can travel without end in at least one direction, counted from the defect's lowest form (a form is a relaxed local minimum), at a fixed charge and spin. As for diffusion in equilibrium, the path needn't pass through that form, though a guest that starts there has to get out of it first. The guest may take a host atom's site while that atom stays beside it (within 3.3 Å for the lowest form, unless the path has a lower one, and about 4.7 Å on the way, or 0.3 Å more in the larger cell). It leaves out the energy to form the defect, and any trapping at others.", "method": "Plane-wave PAW DFT in our DFT code, on the host's r²SCAN lattice, with the supercell fixed and all atoms free. Forms were relaxed from many starts and joined by climbing-image elastic bands, in r²SCAN at 420 eV, in 96 sites with one mean-value k-point. The search then went on from its low forms and hops in 300 sites with the Γ point. In all it took 48 relaxations and 21 bands in r²SCAN. r²SCAN's barrier is from single points on the deciding structures, at 520 eV with one mean-value k-point. HSE06's adds to each of those the change from r²SCAN to HSE06 in the 96-site cell, where both relaxed the forms and the bands. HSE06 had no search of its own. The number of unpaired electrons was held, and a path on which it changes could be lower. A charged cell has a uniform background, and no correction, which would nearly cancel in a barrier. There is no zero-point, thermal, spin–orbit or added dispersion term.", "known_errors": "Against measured barriers of interstitials, r²SCAN missed 13 in covalent semiconductors, mostly silicon, by 0.11 eV on average (at worst 0.75 too low); 5 of H, Li and He in TiO₂, SnO₂ and In₂O₃ by 0.42 eV on average (at worst 1.15 too low); and 10 loosely measured ones, most in nitrides, by 0.43 eV on average (at worst 1.15 too low). HSE06 did about as well. None was of a halogen or in HfO₂, ZrO₂ or Al₂O₃, and a measured barrier can include trapping or be along a harder direction. The search can miss a lower form or path. A second one, with other random starts and twice the effort, moved 3 of 97 barriers by over 0.1 eV. VASP, on the same structures, came within 0.02 eV of 18 r²SCAN barriers of closed-shell defects in hosts with a gap, on average, and 0.11 at worst.", "migration_barrier_eV": {"r2SCAN": 1.55, "HSE06": 1.59}, "r2SCAN_barrier_is_for_travel": "within the (0 0 1) plane", "directions": {"about": "These are r²SCAN's as relaxed, and those by extent count from form A. Directions and planes are in the conventional cell, and stand for their equivalents, which together may span more dimensions than one path does. All but the lowest had a lighter search, and so are upper bounds.", "r2SCAN_barriers_by_extent_of_travel_eV": {"within the (0 0 1) plane": 1.55, "in all three dimensions": 2.41}}, "path": {"about": "Structures and energies here are r²SCAN's as relaxed, before the final single points, and energies count from form A. A letter stands for all of a form's copies by symmetry, and a hop may be taken either way. Up to five of the lowest forms are listed, with those on the path. Other atoms than those named may lie well off their sites.", "forms": {"A": {"r2SCAN_energy_eV": 0.0, "is": "Co between the sites. Nearest to the guest are 3 N at 2.07 Å, 3 Al at 2.21 Å, 3 N at 2.34 Å and at least 3 Al at 2.45 Å."}, "B": {"r2SCAN_energy_eV": 2.16, "is": "Co between the sites. Nearest to the guest are 1 N at 1.73 Å, 1 Al at 2.07 Å and 3 N at 2.08 to 2.09 Å."}, "C": {"r2SCAN_energy_eV": 2.33, "is": "Co between the sites. Nearest to the guest are 1 N at 1.73 Å, 2 N at 1.96 to 2.14 Å and 1 Al at 2.09 Å."}}, "hops": [{"hop": 1, "between": ["A", "A"], "largest_moves": "Co by 3.1 Å", "r2SCAN_energies_along_it_eV": [0.0, 0.39, 0.66, 1.33, 1.55, 1.39, 0.98, 0.55, 0.3, 0.0], "is_the_highest": true, "its_moments_or_occupations_change_on_the_way": true}], "a_sequence_of_hops_that_repeats": [1], "at_the_highest_saddle": "Nearest to the guest are 2 N at 1.78 to 1.83 Å and 1 Al at 2.14 Å."}, "r2SCAN_as_relaxed_by_sites_in_the_supercell_eV": {"96": 1.41, "300": 1.54, "96, for the larger cell's form and saddle": 1.42}, "structures": {"about": "The cells are the host's r²SCAN ones. The atoms are those within 4.5 Å of the guest, in Å from it, as r²SCAN relaxed them. The saddle needn't lie beside the lowest form.", "space_group": "P6_3mc (186)", "conventional_cell_ang": [[3.107, 0.0, 0.0], [-1.553, 2.69, 0.0], [0.0, 0.0, 4.978]], "supercell_ang": [[0.0, 0.0, 14.935], [15.533, 0.0, 0.0], [-7.767, 13.452, 0.0]], "lowest_form": ["Co 0.00 0.00 0.00", "N 0.00 1.83 0.96", "N -1.59 -0.92 0.96", "N 1.59 -0.92 0.96", "Al -1.70 -0.98 -1.03", "Al 0.00 1.96 -1.03", "Al 1.70 -0.98 -1.03", "N 0.00 -1.79 -1.50", "N -1.55 0.89 -1.50", "N 1.55 0.89 -1.50", "Al -1.60 0.93 1.61", "Al 0.00 -1.85 1.61", "Al 1.60 0.93 1.61", "Al -3.12 1.80 -0.92", "Al 0.00 -3.60 -0.92", "Al 3.12 1.80 -0.92", "N -3.12 1.80 0.97", "N 0.00 -3.60 0.97", "N 3.12 1.80 0.97", "Al -1.56 0.90 -3.43", "Al 0.00 -1.80 -3.43", "Al 1.56 0.90 -3.43", "N -1.55 0.90 3.48", "N 0.00 -1.80 3.48", "N 1.55 0.90 3.48", "Al -3.13 -1.81 1.57", "Al 0.00 3.61 1.57", "Al 3.13 -1.81 1.57", "N -3.19 -1.84 -1.56", "N 3.19 -1.84 -1.56", "N 0.00 3.68 -1.57", "N 1.56 -0.90 -3.99", "N -1.56 -0.90 -3.99", "N 0.00 1.80 -3.99", "Al -1.56 -0.90 4.06", "Al 0.00 1.80 4.07", "Al 1.56 -0.90 4.06"], "highest_saddle": ["Co 0.00 0.00 0.00", "N 0.00 -0.81 1.58", "N 0.00 0.96 -1.56", "Al 0.00 -1.07 -1.85", "Al 0.00 1.12 1.94", "Al 1.60 1.86 -0.81", "Al -1.60 1.86 -0.81", "N 1.55 1.88 1.12", "N -1.55 1.88 1.12", "Al 1.58 -1.76 1.75", "Al -1.58 -1.76 1.75", "N 1.64 -1.84 -1.60", "N -1.64 -1.84 -1.60", "Al 3.09 -0.87 -0.84", "Al -3.09 -0.87 -0.84", "N 3.09 -0.85 1.07", "N -3.09 -0.85 1.07", "N 3.10 0.93 -1.43", "N -3.10 0.93 -1.43", "Al 0.00 1.03 -3.46", "Al 3.10 0.94 1.69", "Al -3.10 0.94 1.69", "N 0.00 1.02 3.76", "N 0.00 -0.90 -3.80", "Al 1.56 -3.57 -0.85", "Al -1.56 -3.57 -0.85", "N 1.55 -3.52 1.06", "N -1.55 -3.52 1.06", "N 1.55 3.63 -1.41", "N -1.55 3.63 -1.41", "Al 0.00 -0.86 4.13", "Al 1.72 -1.86 -3.49", "Al -1.72 -1.86 -3.49", "Al 1.56 3.68 1.69", "Al -1.56 3.68 1.69", "N 1.59 -1.77 3.64", "N -1.59 -1.77 3.64"]}, "warnings_in_any_run_including_those_set_aside": {"cutoff_below_recommended": "The cutoff of 420 eV is below the recommended 500 eV.", "changed_orbitals": "An atom's p, d or f electrons moved to other orbitals or atoms between two SCF runs.", "changed_spin": "The magnetic moment of an atom or the cell changed by 0.4 Bohr magnetons between two SCF runs.", "neb_electronic_states": "The barrier may be based on energies from two different electronic states.", "neb_end_point": "The last end point is at least 1.929 eV higher than another geometry on the same side of the energy maximum, so the barrier from this end point is underestimated."}, "run_times": ["a first look at one charge, with several r²SCAN relaxations side by side, in our DFT code (97 atoms): 247 s on 16 vCPUs (AMD EPYC).", "a stretch of the search, which is many r²SCAN relaxations and elastic bands, in our DFT code, 2 runs (97 to 301 atoms): 3,897 to 4,589 s each on 16 vCPUs (AMD EPYC).", "r²SCAN single point, in our DFT code, 4 runs (97 atoms): 10 to 26 s each on 16 vCPUs (AMD EPYC).", "r²SCAN single point, at the higher cutoff and on the finer mesh, in our DFT code, 2 runs (301 atoms): 133 to 273 s each on 16 vCPUs (AMD EPYC).", "relaxations in r²SCAN and then in HSE06, in our DFT code (97 atoms): 114 s on 16 vCPUs (AMD EPYC).", "elastic bands in r²SCAN and then in HSE06, with their ends' relaxations, in our DFT code (97 atoms): 1,816 s on 16 vCPUs (AMD EPYC).", "HSE06 single point, in our DFT code (97 atoms): 160 s on 16 vCPUs (AMD EPYC)."]}